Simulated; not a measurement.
{"formula": "Au2SnF8", "space_group": "P-1", "property": "Seebeck coefficient against doping and temperature", "of": {"carriers": "electrons"}, "method": {"name": "Boltzmann equation at a constant relaxation time, on HSE06's bands with spin–orbit coupling, as our own script fitted them to its levels and r²SCAN's", "program": "The DFT code and BoltzTraP2 26.3.1", "known_error": "In our only tests with gaps over 1 eV in r²SCAN, on three oxides and TiCoSb, whose gaps reach 2.2 eV, it fell short of all 14 measured coefficients, typically by a third."}, "notes": ["BoltzTraP2 interpolated the bands from 412 k-points that symmetry leaves distinct, and misses further points near the edges by about 1 meV.", "Each mass is that of one parabolic band with as many electrons and the same conductivity or Seebeck coefficient.", "While one sign of carrier conducts, the coefficient depends on how the relaxation time changes with energy, and not on its length. The second set of values has scattering in proportion to the density of states, which in doped crystals missed measurements by more, nearly always falling short, and sometimes had the wrong sign.", "Doping only moves the Fermi level in the static crystal's bands, which is crude at 10²¹ per cm³. Phonon drag and polarons are left out, and whether the crystal can be so doped or so heated isn't calculated.", "The remaining notes are on the crystal's structure and ground state.", "In our tests on compounds of Rh, Ir, Pd, Pt or Au with oxygen or a halogen, the gap in r²SCAN+rVV10 was typically 30 to 50% narrower than HSE06's, which may itself be too wide.", "With spin–orbit coupling a gap in r²SCAN+rVV10 is usually too narrow, so it needn't be nearer the real one than the gap without."], "caution": "Some of these results are doubtful; see the notes after them.", "structure": {"cell": {"a": 5.031, "b": 5.659, "c": 6.012, "alpha": 93.97, "beta": 107.46, "gamma": 104.01}, "sites": [["Au", "2i", 0.244, 0.6529, 0.582], ["Sn", "1a", 0, 0, 0], ["F", "2i", 0.1958, 0.7604, 0.8882], ["F", "2i", 0.2004, 0.2379, 0.8541], ["F", "2i", 0.3128, 0.5629, 0.2979], ["F", "2i", 0.3355, 0.0833, 0.3023]], "relaxed_in": "r²SCAN+rVV10", "starting_structure": "a calculated one from the Alexandria database"}, "values": {"net_doping_per_cm3": [1e+18, 1e+19, 1e+20, 1e+21], "seebeck_coefficient_microvolt_per_K": {"300 K": [-777, -578, -380, -178], "600 K": [-804, -606, -407, -204], "900 K": [-812, -614, -415, -211]}, "seebeck_coefficient_with_scattering_by_density_of_states_microvolt_per_K": {"300 K": [-778, -580, -381, -181], "600 K": [-809, -611, -412, -210], "900 K": [-820, -621, -422, -219]}, "seebeck_coefficient_by_axis_microvolt_per_K": {"best conducting": {"300 K": [-779, -580, -382, -179], "600 K": [-805, -606, -407, -204], "900 K": [-812, -613, -414, -211]}, "second": {"300 K": [-764, -565, -367, -167], "600 K": [-802, -603, -404, -203], "900 K": [-814, -616, -417, -214]}, "third": {"300 K": [-775, -576, -378, -176], "600 K": [-808, -610, -411, -208], "900 K": [-818, -620, -421, -218]}}, "conductivity_over_relaxation_time_1e18_per_ohm_m_s": {"300 K": [0.0066, 0.066, 0.66, 6.4], "600 K": [0.0052, 0.052, 0.52, 4.9], "900 K": [0.0041, 0.041, 0.41, 3.9]}, "conductivity_over_relaxation_time_by_axis_1e18_per_ohm_m_s": {"best conducting": {"300 K": [0.017, 0.17, 1.7, 16], "600 K": [0.013, 0.13, 1.3, 13], "900 K": [0.011, 0.11, 1.1, 9.9]}, "second": {"300 K": [0.0025, 0.025, 0.24, 2.3], "600 K": [0.0018, 0.018, 0.18, 1.7], "900 K": [0.0014, 0.014, 0.14, 1.3]}, "third": {"300 K": [0.00062, 0.0062, 0.062, 0.59], "600 K": [0.00049, 0.0049, 0.049, 0.47], "900 K": [0.0004, 0.004, 0.04, 0.38]}}, "fermi_level_above_the_conduction_band_bottom_eV": {"300 K": [-0.18, -0.12, -0.06, 0.0], "600 K": [-0.41, -0.29, -0.17, -0.04], "900 K": [-0.64, -0.46, -0.28, -0.09]}, "conductivity_mass_in_electron_masses": {"300 K": [4.3, 4.3, 4.3, 4.4], "600 K": [5.4, 5.4, 5.4, 5.7], "900 K": [6.8, 6.8, 6.9, 7.3]}, "seebeck_mass_in_electron_masses": {"300 K": [9.0, 9.0, 8.9, 7.9], "600 K": [5.6, 5.6, 5.5, 5.0], "900 K": [3.9, 3.9, 3.9, 3.5]}, "highest_power_factor_over_relaxation_time_1e10_W_per_m_K2_s": {"300 K": 20, "600 K": 21, "900 K": 17}, "doping_at_that_power_factor_per_cm3": {"300 K": 9e+20, "600 K": 1e+21, "900 K": 1e+21}, "seebeck_coefficient_at_that_power_factor_microvolt_per_K": {"300 K": -188, "600 K": -204, "900 K": -211}, "gap_of_these_bands_eV": 3.03}, "ground_state": {"method": "r²SCAN+rVV10", "program": "dft", "energy_above_hull_meV_per_atom": 23, "magnetic_order": "none"}, "notes_on_the_results": {"notes": ["The bands are r²SCAN's, corrected by a fit to HSE06's own levels at 61 k-points. Near the edges the fit misses a point that is left out of it by about 7 meV, on average.", "The bands have a gap of 3.03 eV, against a gap of 1.82 eV in r²SCAN with spin–orbit coupling.", "Within 0.3 eV of their bottom, the conduction bands have minima at the zone-boundary point k = (0.5, 0, −0.5) (one valley). Here k is in the reciprocal axes of the conventional cell. Valleys with a barrier of under 15 meV between them count as one.", "The values without an axis are for grains of all orientations side by side. In so low a symmetry the axes are the conductivity's principal ones, which are found anew at each doping and temperature. It can conduct under 5% as well along the third as it does at best, so the coefficient there is of little use.", "The highest power factor is sought among the dopings of 10¹⁷ to 10²¹ per cm³ that give the coefficient the carriers' own sign, and leave the Fermi level within 0.5 eV of the gap. At 600 and 900 K it is still rising at one of those limits."]}, "run_times": {"this_property": ["r²SCAN single point (11 atoms, 72 k-points): 12 s on 4 vCPUs (AMD EPYC).", "r²SCAN single point (11 atoms, 280 k-points): 9 s on 16 vCPUs (AMD EPYC).", "r²SCAN single point with band energies (11 atoms, 72 k-points, bands at 246 k-points): 6 s on 16 vCPUs (AMD EPYC).", "r²SCAN single point with band energies, 2 runs (11 atoms, 72 k-points): 10 s (bands at 15 k-points) and 13 s (bands at 30 k-points) on 4 vCPUs (Intel Xeon).", "r²SCAN+SOC single point with band energies, 7 runs (11 atoms, 72 k-points): from 15 s (bands at 70 k-points) to 25 s (bands at 88 k-points) on 16 vCPUs (AMD EPYC), summing to 2.1 min.", "Gaussian-process model of a hybrid's correction to the bands, 4 runs: 2 s each on 4 vCPUs (AMD EPYC), summing to 8 s.", "HSE06+SOC single point with band energies, 3 runs (11 atoms, 36 k-points, light settings): from 56 s (bands at 12 k-points) to 82 s (bands at 18 k-points) on 16 vCPUs (AMD EPYC), summing to 3.4 min.", "BoltzTraP2, band interpolation and Boltzmann transport (11 atoms, 6 bands, 412 irreducible k-points): 4 s on 4 vCPUs (AMD EPYC).", "BoltzTraP2, band interpolation and search for valleys (11 atoms, 6 bands, 412 irreducible k-points): 2 s on 4 vCPUs (AMD EPYC).", "Together these used 96 vCPU-minutes."]}}